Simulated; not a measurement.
{"formula": "FePt2Cu", "space_group": "I4/mmm", "property": "relaxed structure and formation energy", "method": {"name": "r²SCAN", "program": "our DFT code", "known_error": "On magnetic metals in our tests, it missed measured formation enthalpies by 0.08 eV per atom and volumes by 2% on average. Its competing phases and elements may have used any of our builds. Put on one zero, their energies agreed within 0.13 meV per atom in nine of ten, but about one magnetic run in fifty ended in another state."}, "notes": ["A learned potential took the relaxation's first steps, and DFT finished it. No distortion of lower symmetry was looked for, except any that an order of spins or orbitals brings, so the crystal may be unstable against one.", "The values with spin–orbit coupling rest on a further run, with no atom moved and the spins started along c. All the others leave it out. In our tests on six compounds, our DFT code and VASP differed by 0.01 eV per atom on average in the coupling's effect on the formation energy.", "The hull is built from a list of measured and predicted phases of these elements, in the same method. Most of those were relaxed by a learned potential and then loosely by DFT, which in a few left the potential's cell as it was.", "In our tests the cohesive energies of 22 transition metals missed by 0.4 eV per atom on average, and a compound carries its elements' errors in proportion.", "The states at the Fermi level are averaged over about 0.1 eV.", "The formation energy is relative to ferromagnetic bcc Fe, fcc Pt and fcc Cu.", "r²SCAN puts the magnetic metals Cr, Fe and Co too low in energy beside many of their compounds, so one that has been made can seem unstable, most of all where that element is among its competing phases. In our tests, the formation energies of CoSb, Co₂P, Zr₂Co, HfCo₂, FeGe, FeSi and Cr₃Si lay about 0.1 to 0.2 eV per atom above measured ones, but those of Pt's alloys with Cr or Fe (CrPt₃, FePt, FePt₃ and Fe₃Pt) lay about as far below.", "r²SCAN can give a metal moments that are too large, or that the real one lacks, and can choose the wrong order."], "values": {"formation_energy_eV_per_atom": -0.327, "energy_above_hull_meV_per_atom": 0, "cohesive_energy_eV_per_atom": 5.31, "band_gap_eV": 0.0, "states_at_fermi_level_per_eV_per_atom": 0.4, "unenhanced_sommerfeld_coefficient_mJ_per_K2_per_mol_of_atoms": 0.95, "density_g_per_cm3": 15.45, "volume_Å3_per_atom": 13.69, "magnetic_order": "ferromagnetic", "kind_of_order_is_decided_in_this_method": true, "net_moment_μB_per_formula_unit": 4.04, "formation_energy_with_spin_orbit_eV_per_atom": -0.309, "band_gap_with_spin_orbit_eV": 0.0, "states_at_fermi_level_with_spin_orbit_per_eV_per_atom": 0.41, "dimensions_of_bonding": 3, "is_polar": false, "nearest_neighbours_Å": {"Fe–Pt": 2.65, "Pt–Cu": 2.65}, "neighbours": {"Fe": "8 Pt at 2.65 Å and 4 Cu at 2.78 Å [cuboctahedron]", "Pt": "4 Fe at 2.65 Å, 4 Cu at 2.65 Å and 4 Pt at 2.78 Å [cuboctahedron]", "Cu": "8 Pt at 2.65 Å and 4 Fe at 2.78 Å [cuboctahedron]"}, "shortest_distances_of_other_pairs_Å": {"Fe–Fe": 3.93, "Cu–Cu": 3.93}, "lowest_mixture_of_other_formulas": [{"formula": "Fe4Pt5Cu", "space_group": "P4/mmm", "share_of_atoms": 0.455, "formation_energy_eV_per_atom": -0.317, "structure_is_from": "Alexandria"}, {"formula": "PtCu3", "space_group": "Pm-3m", "share_of_atoms": 0.273, "formation_energy_eV_per_atom": -0.158, "structure_is_from": "the Materials Project"}, {"formula": "FePt3", "space_group": "Pm-3m", "share_of_atoms": 0.273, "formation_energy_eV_per_atom": -0.297, "structure_is_from": "the Materials Project"}], "energy_above_that_mixture_meV_per_atom": -59}, "measured": ["Measured on Pt2FeCu (tulameenite, P4/mmm): density 15.6 g/cm³ (calculated from lattice constants, X-ray cell).", "Measured on Pt2FeCu (tulameenite, P4/mmm): density 14.9 g/cm³.", "Measured on Pt2FeCu (tulameenite, P4/mmm): density 15.21 g/cm³ (calculated from X-ray cell)."], "structure": {"cell": {"a": 3.933, "c": 7.08}, "sites": [["Fe", "2a", 0, 0, 0], ["Pt", "4d", 0, 0.5, 0.25], ["Cu", "2b", 0, 0, 0.5]], "relaxed_in": "r²SCAN", "before_relaxation": {"source": "a calculated one from the Open Quantum Materials Database", "space_group": "I4/mmm", "cell": {"a": 3.938, "c": 7.182}, "sites": [["Fe", "2a", 0, 0, 0], ["Pt", "4d", 0, 0.5, 0.25], ["Cu", "2b", 0, 0, 0.5]]}}, "notes_on_the_results": {"notes": ["Another structure of this formula, one from the Materials Project in space group P4/mmm, lies 22 meV per atom above the crystal.", "The relaxed crystal is itself among the listed phases, one from OQMD."]}, "run_times": {"relaxation_and_ground_state": ["The learned potential PET-OMat, first guess at the structure, which DFT may not use (4 atoms): 6 s on 4 vCPUs (AMD EPYC).", "Our DFT code, r²SCAN single point, 14 runs: from 5 s (4 atoms, 200 k-points, spin-polarised) to 29 s (16 atoms, 200 k-points, spin-polarised, light settings) on 4 vCPUs (AMD EPYC), summing to 2.8 min.", "Our DFT code, r²SCAN single point, 2 runs (16 atoms, spin-polarised, light settings): 17 s (256 k-points) and 20 s (216 k-points) on 16 vCPUs (AMD EPYC).", "Our DFT code, r²SCAN relaxation (4 atoms, 800 k-points, spin-polarised, 5 steps): 15 s on 4 vCPUs (AMD EPYC).", "Our DFT code, r²SCAN relaxation, 2 runs (spin-polarised): 17 s (4 atoms, 3,888 k-points, 5 steps) and 18 s (8 atoms, 810 k-points, 6 steps) on 16 vCPUs (AMD EPYC).", "Our DFT code, r²SCAN single point with band energies (4 atoms, 3,888 k-points, bands at 336 k-points, spin-polarised): 15 s on 16 vCPUs (AMD EPYC).", "Our DFT code, r²SCAN single point with density of states (4 atoms, 15×15×15 k-mesh, spin-polarised): 12 s on 16 vCPUs (AMD EPYC).", "Our DFT code, r²SCAN+SOC single point with density of states (4 atoms, 15×15×15 k-mesh): 26 s on 16 vCPUs (AMD EPYC).", "Together these used 46 vCPU-minutes."]}}